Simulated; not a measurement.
{"formula": "TlCuBr2F", "space_group": "P4/mmm", "property": "relaxed structure and formation energy", "method": {"name": "r²SCAN", "program": "our DFT code", "known_error": "On oxides and halides in our tests, it missed measured formation enthalpies by 0.07 eV per atom and volumes by 1% on average. Its competing phases and elements may have used any of our builds. Put on one zero, their energies agreed within 0.13 meV per atom in nine of ten, but about one magnetic run in fifty ended in another state."}, "notes": ["A learned potential took the relaxation's first steps, and DFT finished it. No distortion of lower symmetry was looked for, except any that an order of spins or orbitals brings, so the crystal may be unstable against one.", "The values with spin–orbit coupling rest on a further run, with no atom moved and the spins started along c. All the others leave it out. In our tests on six compounds, our DFT code and VASP differed by 0.01 eV per atom on average in the coupling's effect on the formation energy.", "The hull is built from a list of measured and predicted phases of these elements, in the same method. Most of those were relaxed by a learned potential and then loosely by DFT, which in a few left the potential's cell as it was.", "In our tests the cohesive energies of 22 transition metals missed by 0.4 eV per atom on average, and a compound carries its elements' errors in proportion.", "Without spin–orbit coupling, which lowers free atoms of Tl, Pb, Bi and Po, the cohesive energy is too high.", "The states at the Fermi level are averaged over about 0.1 eV.", "The formation energy is relative to hcp Tl, fcc Cu, solid Br₂ and F₂ molecules.", "Our list of phases has no other structure of this formula, so none was compared.", "r²SCAN binds monovalent Cu in halides too weakly against divalent Cu and the metal, by 0.3 to 0.5 eV for each Cu atom in our tests against measurement. So it makes the real CuCl, CuBr and CuI unstable, and halides with less Cu too stable.", "Without a U, r²SCAN can turn an insulating oxide or halide with moments into a metal.", "r²SCAN can give a metal moments that are too large, or that the real one lacks, and can choose the wrong order."], "structure": {"cell": {"a": 5.356, "c": 3.859}, "sites": [["Tl", "1a", 0, 0, 0], ["Cu", "1d", 0.5, 0.5, 0.5], ["Br", "2e", 0, 0.5, 0.5], ["F", "1c", 0.5, 0.5, 0]], "relaxed_in": "r²SCAN", "before_relaxation": {"source": "a calculated one from the Alexandria database", "space_group": "P4/mmm", "cell": {"a": 5.313, "c": 3.998}, "sites": [["Tl", "1a", 0, 0, 0], ["Cu", "1d", 0.5, 0.5, 0.5], ["Br", "2e", 0, 0.5, 0.5], ["F", "1c", 0.5, 0.5, 0]]}}, "values": {"formation_energy_eV_per_atom": -1.014, "energy_above_hull_meV_per_atom": 60, "cohesive_energy_eV_per_atom": 2.92, "band_gap_eV": 0.0, "states_at_fermi_level_per_eV_per_atom": 0.26, "unenhanced_sommerfeld_coefficient_mJ_per_K2_per_mol_of_atoms": 0.61, "density_g_per_cm3": 6.7, "volume_Å3_per_atom": 22.14, "magnetic_order": "antiferromagnetic", "kind_of_order_is_decided_in_this_method": true, "net_moment_μB_per_formula_unit": 0.0, "formation_energy_with_spin_orbit_eV_per_atom": -0.981, "band_gap_with_spin_orbit_eV": 0.0, "states_at_fermi_level_with_spin_orbit_per_eV_per_atom": 0.27, "dimensions_of_bonding": 3, "is_polar": false, "nearest_neighbours_Å": {"Cu–F": 1.93, "Cu–Br": 2.68, "Tl–Br": 3.3}, "neighbours": {"Tl": "8 Br at 3.30 Å [TlBr₈ cube]", "Cu": "2 F at 1.93 Å (180° apart) and 4 Br at 2.68 Å [CuF₂Br₄ octahedron]", "Br": "2 Cu at 2.68 Å (180° apart) and 4 Tl at 3.30 Å", "F": "2 Cu at 1.93 Å (180° apart)"}, "shortest_distances_of_other_pairs_Å": {"Tl–Tl": 3.86, "Cu–Cu": 3.86}, "lowest_mixture_of_other_formulas": [{"formula": "CuBr2", "space_group": "C2/m", "share_of_atoms": 0.4, "formation_energy_eV_per_atom": -0.443, "structure_is_from": "the Materials Project"}, {"formula": "TlCuF3", "space_group": "I4/mcm", "share_of_atoms": 0.333, "formation_energy_eV_per_atom": -1.91, "structure_is_from": "our own calculations"}, {"formula": "TlBr", "space_group": "Cmcm", "share_of_atoms": 0.267, "formation_energy_eV_per_atom": -0.975, "structure_is_from": "the Materials Project"}], "energy_above_that_mixture_meV_per_atom": 60}, "notes_on_the_results": {"notes": ["Through its 8 Br, Tl shares faces with 2 Tl, edges with 4 Tl and 8 Cu, and corners with 8 Tl. Through its 4 Br and 2 F, Cu shares edges with 8 Tl, and corners with 6 Cu (Cu–F/Br–Cu 180°).", "Its electrons could fill whole bands, but these overlap the next by at least 1.19 eV."]}, "run_times": {"relaxation_and_ground_state": ["The learned potential PET-MAD, first guess at the structure, which DFT may not use (5 atoms): 15 s on 4 vCPUs (AMD EPYC).", "Our DFT code, r²SCAN single point, 11 runs: from 6 s (5 atoms, 72 k-points, spin-polarised) to 22 s (10 atoms, 160 k-points, spin-polarised, light settings) on 4 vCPUs (Intel Xeon), summing to 2.0 min.", "Our DFT code, r²SCAN relaxation (5 atoms, 350 k-points, spin-polarised, 6 steps): 22 s on 4 vCPUs (Intel Xeon).", "Our DFT code, r²SCAN relaxation, 3 runs (spin-polarised): from 11 s (10 atoms, 392 k-points, 4 steps) to 24 s (10 atoms, 245 k-points, 6 steps) on 16 vCPUs (Intel Xeon), summing to 51 s.", "Our DFT code, r²SCAN single point with band energies (10 atoms, 392 k-points, bands at 100 k-points, spin-polarised): 11 s on 16 vCPUs (Intel Xeon).", "Our DFT code, r²SCAN single point with density of states (10 atoms, 108 k-points, 864-point k-mesh for the density of states, spin-polarised): 17 s on 16 vCPUs (Intel Xeon).", "Our DFT code, r²SCAN+SOC single point with density of states (10 atoms, 108 k-points, 864-point k-mesh for the density of states): 19 s on 16 vCPUs (AMD EPYC).", "Together these used 37 vCPU-minutes."]}}